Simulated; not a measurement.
{"molecule": "SiHClBrI", "what": "The cross section and rate for the ionisation of bromochloroiodosilane by electrons, with its polarisability, in the gas", "formula": "HBrClISi", "about": "Each species is calculated as one molecule in vacuum, in its lowest form found. Molecules are chosen to fill series, and some have never been made.", "method": {"structure": "The lowest form found of the neutral, a singlet, from starts that the learned potential OrbMol-v2 proposed. It was relaxed in ωB97X-D3(BJ), in PySCF.", "cross_section": "The binary-encounter-Bethe (BEB) model of Kim and Rudd (Phys. Rev. A 50, 3954), a formula with no fitted constant, on the binding and kinetic energies of Hartree–Fock orbitals from PySCF 2.15.1. Those are in def2-TZVP. The level with the largest share (92%) of the orbital that ωB97X-D3(BJ)'s ion lacks is moved to ωB97M-V's vertical ionisation energy, as is any that lies above that, and the others keep Hartree–Fock's energies, which are often too deep. The rates depend strongly on those levels, so they're rougher than the peak. It's the total over all the ions that a collision gives, but leaves out excitation followed by autoionisation. Orbitals of like energies are listed together. Atoms beyond Ne have that basis uncontracted, and SBKJC core potentials, after Huo and Kim (Chem. Phys. Lett. 319, 576). Ionisation from those cores is left out.", "on_G₀W₀'s_levels": "The same sum, on ωB97X-D3(BJ)'s orbitals in that basis, with their binding energies from PySCF's G₀W₀ (density-fitted, by analytic continuation), and with no level moved. Each estimates a band of the photoelectron spectrum, without spin–orbit coupling, though beyond about 20 eV a real band often breaks up into satellites. Levels that DFT puts deeper than 40 eV only keep DFT's energies, and are marked so. A level's make-up is Löwdin's, in the free atoms' orbitals.", "dipole_and_polarisability": "ωB97M-V without its VV10 term, in PySCF, with all electrons in x2c-TZVPPall and diffuse functions. The polarisability is the electronic part alone, from the dipole in small static fields."}, "checks_against_measurements": ["On 13 measured peak cross sections of main-group molecules (etchants, CO2 and halides of Si, Ga, Ge and Sn), BEB on Hartree–Fock's levels is off by a mean of 1.54 Å² (20.6%), and it misses the limits that were set beforehand (20% in values, 50% in their differences, and 85% of those with the right sign). Its mean signed error is -9.8%, and its largest is 3.71 Å². Its differences between related molecules are 38% off, and 10 of the 11 that are clearly not zero have the right sign. On those 13, BEB on G₀W₀'s levels is off by 22.7%, and misses the limits too. On 7 more (alcohols, oxides of nitrogen and C2H2), which are too few to judge, the two are off by 12.5% and 20.6%, or 16.1% and 19.5% with a rough value for SiMe4.", "The rates, and the cross sections away from the peak, aren't checked.", "On 240 measured photoelectron bands up to 20 eV, of 50 small closed-shell molecules with no metal (matched in order), G₀W₀ is off by a mean of 0.24 eV (1.6%) and at most 1.0 eV, which passes the limit of 3% that was set beforehand. On 58 measured first bands of closed shells, many with heavy atoms, G₀W₀ is off by a mean of 0.15 eV (1.3%) and at most 0.5 eV, which passes the limit of 3% that was set beforehand. Radicals' aren't checked.", "On 16 measured polarisabilities (of hydrides, halides, three metallocenes and OsO4), ωB97M-V is off by a mean of 0.31 Å³ (3.6%), which passes the limit of 6% that was set beforehand, as do its trends. It had no case like this one, so this counts as unchecked."], "vertical_ionisation_energy_eV": {"ωB97M-V": 9.99, "PBE0-D3(BJ)": 9.83, "r²SCAN-D4": 9.71, "B2GP-PLYP-D3(BJ)": 9.98, "CCSD(T)": 10.05}, "Hartree–Fock_orbitals_[binding_eV,kinetic_eV,electrons]": [[10.6, 14.6, 2, "moved to the ionisation energy"], [10.7, 13.7, 2], [11.7, 18.0, 2], [12.0, 18.8, 2], [12.7, 19.4, 2], [13.0, 21.7, 2], [14.4, 17.7, 2], [14.9, 18.5, 2], [15.5, 18.2, 2], [19.3, 13.6, 2], [25.2, 10.0, 2], [28.8, 13.0, 2], [30.7, 13.4, 2]], "BEB_cross_section_Å²": {"10 eV": 0.00214, "12 eV": 0.651, "15 eV": 2.81, "20 eV": 6.69, "30 eV": 11.4, "50 eV": 14.6, "70 eV": 14.7, "100 eV": 13.8, "200 eV": 10.3, "500 eV": 5.72, "1000 eV": 3.39}, "its_peak": {"eV": 62, "Å²": 14.8}, "BEB_rate_coefficient_for_Maxwellian_electrons_m³_per_s": {"kT = 2 eV": {"value": 4.3e-16, "with_the_methods'_highest_and_lowest_ionisation_energies": [4.2e-16, 4.6e-16]}, "kT = 3 eV": {"value": 3.6e-15, "with_the_methods'_highest_and_lowest_ionisation_energies": [3.6e-15, 3.8e-15]}, "kT = 5 eV": {"value": 2.3e-14, "with_the_methods'_highest_and_lowest_ionisation_energies": [2.3e-14, 2.4e-14]}, "kT = 10 eV": {"value": 1.2e-13, "with_the_methods'_highest_and_lowest_ionisation_energies": [1.2e-13, 1.2e-13]}}, "on_G₀W₀'s_levels": {"G₀W₀_levels_[binding_eV,kinetic_eV,electrons,make-up]": [[10.3, 14.7, 4, "86% I 5p"], [11.3, 18.8, 4, "67% Br 4p"], [12.2, 20.9, 4, "57% Cl 3p, 24% Br 4p"], [13.6, 16.8, 2, "38% Cl 3p, 25% I 5p"], [14.1, 18.2, 2, "38% Br 4p, 29% Cl 3p"], [14.5, 18.0, 2, "44% Cl 3p, 26% Si 3p"], [17.8, 13.6, 2, "30% Si 3s"], [21.8, 10.3, 2, "78% I 5s"], [24.8, 13.5, 2, "74% Br 4s"], [26.0, 13.1, 2, "70% Cl 3s"]], "BEB_cross_section_Å²": {"12 eV": 0.781, "15 eV": 3.36, "20 eV": 7.58, "30 eV": 12.7, "50 eV": 16.0, "70 eV": 16.1, "100 eV": 14.9, "200 eV": 11.0, "500 eV": 6.12, "1000 eV": 3.62}, "its_peak": {"eV": 60, "Å²": 16.2}, "BEB_rate_coefficient_for_Maxwellian_electrons_m³_per_s": {"kT = 2 eV": 4.9e-16, "kT = 3 eV": 4.2e-15, "kT = 5 eV": 2.7e-14, "kT = 10 eV": 1.3e-13}, "agreement": "Its first level, at 10.27 eV, is within 1% of ωB97M-V's vertical ionisation energy without its spin–orbit shift. Its peak is 9% above that on Hartree–Fock's levels, and its rate at kT = 3 eV is 15% above theirs."}, "in_ωB97M-V": {"dipole_moment_D": 0.66, "mean_polarisability_Å³": 14.1}, "atoms_in_ωB97X-D3(BJ)_Å": "Si 0.000 0.000 0.000; H -0.117 1.090 -0.976; Cl -1.124 0.449 1.632; Br 2.098 -0.199 0.601; I -0.768 -2.050 -0.973", "run_times": ["ωB97X-D3(BJ) relaxations of a neutral species, with its vibrations, and its single points in four functionals and with spin–orbit coupling, and its ions at that structure, its Hartree–Fock orbitals and its dipole in small fields, in PySCF (5 atoms): 498 s on 4 vCPUs (AMD EPYC).", "ωB97X-D3(BJ) single points of a neutral and its cation, with the neutral's Hartree–Fock orbitals and G0W0 levels, in PySCF (5 atoms): 56 s on 4 vCPUs (AMD EPYC)."]}